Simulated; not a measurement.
{"formula": "WPtCu", "space_group": "P4/nmm", "property": "relaxed structure and formation energy", "method": {"name": "r²SCAN", "program": "our DFT code", "known_error": "On alloys and other crystals with few anions or none in our tests, it missed measured formation enthalpies by 0.05 eV per atom and volumes by 1.5% on average. Its competing phases and elements may have used any of our builds. Put on one zero, their energies agreed within 0.13 meV per atom in nine of ten, but about one magnetic run in fifty ended in another state."}, "notes": ["A learned potential took the relaxation's first steps, and DFT finished it. No distortion of lower symmetry was looked for, except any that an order of spins or orbitals brings, so the crystal may be unstable against one.", "The values with spin–orbit coupling rest on a further run, with no atom moved. All the others leave it out. In our tests on six compounds, our DFT code and VASP differed by 0.01 eV per atom on average in the coupling's effect on the formation energy.", "The hull is built from a list of measured and predicted phases of these elements, in the same method. Most of those were relaxed by a learned potential and then loosely by DFT, which in a few left the potential's cell as it was.", "In our tests the cohesive energies of 22 transition metals missed by 0.4 eV per atom on average, and a compound carries its elements' errors in proportion.", "The states at the Fermi level are averaged over about 0.1 eV.", "The formation energy is relative to bcc W, fcc Pt and fcc Cu.", "Our list of phases has no other structure of this formula, so none was compared."], "structure": {"origin_choice": 2, "cell": {"a": 2.756, "c": 11.207}, "sites": [["W", "2c", 0.25, 0.25, 0.097], ["Pt", "2c", 0.25, 0.25, 0.7329], ["Cu", "2c", 0.25, 0.25, 0.4321]], "relaxed_in": "r²SCAN", "before_relaxation": {"source": "a calculated one from the Alexandria database", "space_group": "P4/nmm", "origin_choice": 2, "cell": {"a": 2.787, "c": 11.295}, "sites": [["W", "2c", 0.25, 0.25, 0.096], ["Pt", "2c", 0.25, 0.25, 0.7353], ["Cu", "2c", 0.25, 0.25, 0.4305]]}}, "values": {"formation_energy_eV_per_atom": -0.153, "energy_above_hull_meV_per_atom": 34, "cohesive_energy_eV_per_atom": 6.0, "band_gap_eV": 0.0, "states_at_fermi_level_per_eV_per_atom": 0.41, "unenhanced_sommerfeld_coefficient_mJ_per_K2_per_mol_of_atoms": 0.97, "density_g_per_cm3": 17.26, "volume_Å3_per_atom": 14.19, "magnetic_order": "none", "formation_energy_with_spin_orbit_eV_per_atom": -0.14, "band_gap_with_spin_orbit_eV": 0.0, "states_at_fermi_level_with_spin_orbit_per_eV_per_atom": 0.39, "dimensions_of_bonding": 3, "is_polar": false, "nearest_neighbours_Å": {"Cu–Cu": 2.47, "Pt–Cu": 2.69, "W–Pt": 2.73}, "neighbours": {"W": "4 Pt at 2.73 Å and 8 W (4 at 2.76 and 4 at 2.92 Å) [cuboctahedron]", "Pt": "4 Cu at 2.69 Å, 4 W at 2.73 Å and 4 Pt at 2.76 Å [cuboctahedron]", "Cu": "8 Cu (4 at 2.47 and 4 at 2.76 Å) and 4 Pt at 2.69 Å [cuboctahedron]"}, "shortest_distances_of_other_pairs_Å": {"W–Cu": 3.76}, "lowest_mixture_of_other_formulas": [{"formula": "PtCu3", "space_group": "Pm-3m", "share_of_atoms": 0.444, "formation_energy_eV_per_atom": -0.158, "structure_is_from": "the Materials Project"}, {"formula": "WPt2", "space_group": "Immm", "share_of_atoms": 0.333, "formation_energy_eV_per_atom": -0.348, "structure_is_from": "the Materials Project"}, {"formula": "W", "share_of_atoms": 0.222}], "energy_above_that_mixture_meV_per_atom": 34}, "notes_on_the_results": {"notes": ["No lower state came from starting with parallel spins."]}, "run_times": {"relaxation_and_ground_state": ["The learned potential PET-MAD, first guess at the structure, which DFT may not use (6 atoms): 13 s on 4 vCPUs (AMD EPYC).", "Our DFT code, r²SCAN single point, 5 runs (6 atoms): from 7 s (98 k-points, spin-polarised) to 12 s (972 k-points) on 4 vCPUs (AMD EPYC), summing to 45 s.", "Our DFT code, r²SCAN relaxation (6 atoms, 484 k-points, 6 steps): 16 s on 4 vCPUs (AMD EPYC).", "Our DFT code, r²SCAN relaxation (6 atoms, 972 k-points, 4 steps): 9 s on 16 vCPUs (AMD EPYC).", "Our DFT code, r²SCAN single point with band energies (6 atoms, 512 k-points, bands at 241 k-points): 20 s on 4 vCPUs (AMD EPYC).", "Our DFT code, r²SCAN single point with density of states (6 atoms, 363 k-points, 2,904-point k-mesh for the density of states): 14 s on 4 vCPUs (AMD EPYC).", "Our DFT code, r²SCAN+SOC single point with density of states (6 atoms, 363 k-points, 2,904-point k-mesh for the density of states): 22 s on 16 vCPUs (AMD EPYC).", "Together these used 15 vCPU-minutes."]}}